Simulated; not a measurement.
{"material": "I4/mcm Mo₅Si₃(110) on Pm-3m SrMg(110)", "family": "joints between two conductors", "design": {"substrate": "SrMg", "film": "Mo5Si3", "fit": 1}, "method": "One abrupt interface between two stoichiometric slabs in vacuum, at 0 K, with the film strained to the substrate. Indices are on the axes of each space group's standard setting. Each crystal was relaxed beforehand in r²SCAN+rVV10 in VASP. The learned potential PET-MAD ranked its faces and endings, and with D3 chose the arrangement, and but for magnetic metals and some other magnets set the film's thinning and inner displacements and each slab's far face, which DFT holds as they are. r²SCAN+rVV10 in our DFT code (PAW, 480 eV, dipole correction) relaxed up to 6 Å on each side of the interface, and the same atoms of each slab alone, for up to three pairs of endings. The values are those of the pair with the highest work of separation less the cost of its two cuts, which is the potential's less what the bare slabs gain in DFT.", "check_against_measurements": {"summary": "The works were compared with published values for 30 pairs. The 6 pairs of solid elements, whose values rest on estimated surface energies, were 0.27 J/m² off (root mean square), but the 24 of a metal on a carbide, nitride or boride, mostly measured as liquid drops and then raised by 28% (the median by which the solid metals' calculated surface energies exceed their liquids' measured surface tensions), were 1.3 J/m² too high on average, and their differences hardly beat predicting none (1.15 against 1.26 J/m²). The work functions of 41 faces, nearly all of elements, were 0.31 eV off, and 0.11 eV too low on average. Works between other compounds, and the distance, are unchecked. About a fifth of the library was added after this comparison: most of its magnets, ordered alloys and semimetals, every crystal of over 24 atoms, and those with Pr, Nd or a noble gas.", "properties": {"work of separation": {"bar": "missed, with an error in a change of 1.18 J/m², against a bar of 0.45 and 1.44 for predicting no change", "least_change_taken_as_resolved": "1.45 J/m²"}, "contact potential": {"bar": "missed, with an error in a change of 0.41 eV, against a bar of 0.30 and 0.82 for predicting no change", "least_change_taken_as_resolved": "0.45 eV"}}}, "warnings": ["Nothing tests how far the two crystals would react in time, or whether this interface could be grown. Other faces, endings or oxygen contents can give very different values."], "substrate": {"formula": "SrMg", "space_group": "Pm-3m", "lattice_lengths_A": [4.179, 4.179, 4.179], "face": "(110)", "cells_in_the_ending": 1, "outer_planes_before_relaxing": "SrMg, SrMg at 3.0 Å", "on_the_relaxed_bare_face": "each element's outermost atom lies at a depth of 0.0 Å for Sr and 0.3 Å for Mg", "bare_work_function_eV": 2.96}, "film": {"formula": "Mo5Si3", "space_group": "I4/mcm", "lattice_lengths_A": [9.634, 9.634, 4.892], "face": "(110)", "cells_in_the_ending": 1, "outer_planes_before_relaxing": "Mo₂Si, Mo₂ at 1.0 Å, Mo₂Si₂ at 2.4 Å", "on_the_relaxed_bare_face": "each element's outermost atom lies at a depth of 0.0 Å for Si and 0.2 Å for Mo", "note": "The lattice lengths are the unstrained crystal's, and the bare levels the strained film's.", "bare_work_function_eV": 4.6}, "fit": "3 cells of Mo₅Si₃(110) on 4 of SrMg(110), with [1-11] along [1-11], in 98.8 Å² and 128 atoms; the film is strained by +0.2% and −1.4% in the plane and +0.5% along its normal", "values": {"work_of_separation_J_per_m2": 2.28, "shortest_distance_across_A": 2.82, "contact_potential_eV": 1.64}, "standard_errors": {"work_of_separation_J_per_m2": 0.03, "contact_potential_eV": 0.16, "shortest_distance_across_A": 0.13}, "definitions": {"work_of_separation_J_per_m2": "The energy to part the interface into two relaxed slabs, with the film still strained.", "shortest_distance_across_A": "The shortest distance between an atom of the substrate and one of the film.", "contact_potential_eV": "The film's work function less the substrate's, on the bare faces that join.", "standard_errors": "Rough allowances for tied endings, a field in a slab, charge in r²SCAN's bands or a semimetal's gap on the k-mesh. They aren't statistical, and leave out the method's own error."}, "search": ["the learned potential PET-MAD, with D3's dispersion, relaxed 30 placings of 3 pairs of endings, and has a work of separation of 2.18 J/m² for this one", "SrMg ends, before relaxing and in one cell of its face, in SrMg, SrMg at 3.0 Å", "Mo₅Si₃ ends, before relaxing and in one cell of its face, in Mo₂Si, Mo₂ at 1.0 Å, Mo₂Si₂ at 2.4 Å"], "other_endings": ["in the same DFT with Mo₅Si₃ ending in Si, Mo₂Si at 1.0 Å, Mo₂ at 2.0 Å (the cut goes through a plane of Si₂, and leaves it partly filled, with Si), which ranks 0.16 J/m² behind: contact potential +1.95 eV and work of separation 2.21 J/m², with a bare work function of 4.91 eV for Mo₅Si₃ and Si–Mg nearest across (its joined cell's furthest atom, of Mg, moved 1.84 Å; less sure, for a rearranged joined cell)", "in the same DFT with Mo₅Si₃ ending in Si₂, Mo₂Si at 1.0 Å, Mo₂ at 2.0 Å, which ranks 0.27 J/m² behind: contact potential +1.91 eV and work of separation 2.00 J/m², with a bare work function of 4.87 eV for Mo₅Si₃ and Si–Mg nearest across (its joined cell's furthest atom, of Mg, moved 0.54 Å)", "another pair of endings ties with the first, in this ranking or in the potential's alone, so its values could have come first"], "bonding": "shortest distance across 2.82 Å (Si–Mg, the film's atom first); contacts within 1.17 times their covalent radii and 0.7 Å of both atoms' shortest: Si–Mg 2.0 per nm² at 2.82–2.83 Å, Si–Sr 1.0 per nm² at 2.86 Å, Mo–Mg 12.1 per nm² at 2.93–3.09 Å, Mo–Sr 8.1 per nm² at 3.23–3.69 Å", "structure": {"cell_A": [[4.179, 5.91, 0.0], [-12.537, 5.91, 0.0], [0.0, 0.0, 38.4]], "symbols": "Sr Mg Sr Mg Sr Mg Sr Mg Sr Mg Sr Mg Sr Mg Sr Mg Sr Mg Sr Mg Sr Mg Sr Mg Sr Mg Sr Mg Sr Mg Sr Mg Si Si Mo Mo Si Mo Mo Mo Mo Si Si Mo Mo Si Mo Mo Si Si Mo Mo Si Mo Mo Mo Mo Si Si Mo Mo Si Mo Mo Si Si Mo Mo Si Mo Mo Mo Mo Si Si Mo Mo Si Mo Mo Si Si Mo Mo Si Mo Mo Mo Mo Si Si Mo Mo Si Mo Mo Si Si Mo Mo Si Mo Mo Mo Mo Si Si Mo Mo Si Mo Mo Si Si Mo Mo Si Mo Mo Mo Mo Si Si Mo Mo Si Mo Mo", "substrate_atoms": 32, "positions_from_the_learned_potential_A": [[-8.36, 8.86, 7.28], [-6.27, 5.9, 7.49], [-8.36, 5.91, 10.29], [-6.27, 8.87, 10.18], [-8.3, 8.82, 13.22], [-6.05, 5.85, 13.27], [-8.37, 5.93, 15.89], [-6.27, 8.9, 16.78], [-4.18, 8.86, 7.28], [-2.09, 5.9, 7.49], [-4.18, 5.91, 10.29], [-6.27, 2.96, 10.18], [-4.21, 8.92, 13.23], [-2.22, 6.02, 13.15], [-3.92, 6.16, 16.45], [-6.18, 3.27, 16.11], [0.0, 2.95, 7.28], [-10.45, 5.9, 7.49], [-8.36, 11.82, 10.29], [-10.45, 8.87, 10.18], [-0.09, 2.95, 13.21], [-10.65, 5.98, 13.24], [3.96, 5.77, 16.43], [-10.5, 8.67, 16.11], [-4.18, 2.95, 7.28], [2.09, 5.9, 7.49], [0.0, 5.91, 10.29], [-2.09, 2.96, 10.18], [-4.08, 2.95, 13.19], [2.23, 5.77, 13.14], [0.02, 5.95, 15.8], [-2.08, 3.02, 16.85], [-2.07, 3.02, 31.12], [-0.68, 1.05, 31.12], [2.51, 4.78, 30.08], [0.31, 3.23, 30.08], [0.02, 5.97, 30.1], [-1.93, 4.6, 29.1], [-2.23, 1.43, 29.1], [0.71, 4.99, 27.7], [2.1, 3.02, 27.7], [3.29, 5.33, 27.71], [-0.48, 2.67, 27.71], [-2.2, 1.45, 26.34], [-1.96, 4.58, 26.34], [0.01, 5.97, 25.43], [0.29, 3.22, 25.31], [2.51, 4.79, 25.31], [-0.69, 1.05, 24.3], [-2.08, 3.02, 24.3], [1.11, 6.75, 23.3], [-1.1, 5.19, 23.3], [1.41, 4.0, 23.21], [-0.55, 2.62, 22.24], [3.36, 5.39, 22.24], [2.09, 3.04, 20.9], [0.71, 4.97, 20.92], [-2.29, 1.44, 20.92], [-1.87, 4.6, 20.92], [3.37, 5.39, 19.59], [-0.53, 2.58, 19.45], [1.4, 4.09, 18.48], [-1.09, 5.17, 18.68], [1.12, 6.77, 18.67], [-4.86, 6.96, 31.12], [-3.47, 4.99, 31.12], [-4.46, 2.81, 30.08], [-2.47, 7.17, 30.08], [-6.95, 4.0, 30.1], [-4.71, 8.54, 29.1], [-5.01, 5.37, 29.1], [-6.26, 3.02, 27.7], [-0.69, 6.96, 27.7], [-3.68, 3.36, 27.71], [-3.27, 6.61, 27.71], [-4.99, 5.39, 26.34], [-4.74, 8.52, 26.34], [-6.96, 4.0, 25.43], [-2.49, 7.16, 25.31], [-4.46, 2.82, 25.31], [-3.47, 4.99, 24.3], [-4.87, 6.96, 24.3], [-5.85, 4.78, 23.31], [-3.88, 9.12, 23.3], [-1.39, 7.96, 23.21], [-3.34, 6.56, 22.24], [-3.61, 3.42, 22.24], [-0.69, 6.97, 20.92], [-6.25, 3.0, 20.89], [-5.08, 5.33, 20.93], [-4.68, 8.61, 20.88], [-3.62, 3.46, 19.45], [-3.35, 6.56, 19.59], [-1.38, 7.85, 18.48], [-3.84, 9.17, 18.57], [-5.95, 4.71, 18.66], [-7.64, 10.9, 31.12], [-6.26, 8.93, 31.12], [-7.24, 6.75, 30.08], [-9.44, 5.2, 30.08], [-9.74, 7.94, 30.1], [-11.68, 6.57, 29.1], [-7.8, 9.31, 29.1], [-9.05, 6.96, 27.7], [-7.65, 4.99, 27.7], [-6.46, 7.3, 27.71], [-6.05, 10.55, 27.71], [-7.78, 9.33, 26.34], [-11.71, 6.55, 26.34], [-9.74, 7.94, 25.43], [-9.46, 5.19, 25.31], [-7.24, 6.76, 25.31], [-6.26, 8.93, 24.3], [-7.65, 10.9, 24.3], [-8.63, 8.74, 23.3], [-10.85, 7.17, 23.31], [-8.35, 5.98, 23.23], [-6.13, 10.5, 22.24], [-6.38, 7.36, 22.23], [-7.66, 4.99, 20.97], [-9.03, 6.96, 20.97], [-7.83, 9.25, 20.89], [-11.6, 6.61, 20.93], [-6.32, 7.34, 19.44], [-6.19, 10.51, 19.43], [-8.35, 5.98, 18.72], [-10.75, 7.24, 18.65], [-8.67, 8.7, 18.58]], "relaxed_positions_A": [[-8.36, 8.86, 7.28], [-6.27, 5.9, 7.49], [-8.36, 5.91, 10.29], [-6.27, 8.87, 10.18], [-8.31, 8.83, 13.22], [-6.04, 5.84, 13.29], [-8.37, 5.93, 15.84], [-6.27, 8.9, 16.87], [-4.18, 8.86, 7.28], [-2.09, 5.9, 7.49], [-4.18, 5.91, 10.29], [-6.27, 2.96, 10.18], [-4.21, 8.92, 13.22], [-2.24, 6.0, 13.15], [-3.88, 6.17, 16.44], [-6.21, 3.32, 16.12], [0.0, 2.95, 7.28], [-10.45, 5.9, 7.49], [-8.36, 11.82, 10.29], [-10.45, 8.87, 10.18], [-0.07, 2.98, 13.19], [-10.67, 6.0, 13.26], [3.91, 5.75, 16.43], [-10.47, 8.61, 16.12], [-4.18, 2.95, 7.28], [2.09, 5.9, 7.49], [0.0, 5.91, 10.29], [-2.09, 2.96, 10.18], [-4.11, 2.94, 13.18], [2.24, 5.82, 13.15], [0.01, 5.95, 15.77], [-2.08, 3.01, 16.9], [-2.07, 3.02, 31.15], [-0.68, 1.04, 31.15], [2.51, 4.77, 30.11], [0.31, 3.22, 30.11], [0.02, 5.96, 30.13], [-1.93, 4.6, 29.13], [-2.23, 1.43, 29.13], [0.71, 4.98, 27.73], [2.1, 3.01, 27.73], [3.29, 5.33, 27.74], [-0.48, 2.67, 27.74], [-2.2, 1.45, 26.38], [-1.96, 4.58, 26.37], [0.01, 5.97, 25.46], [0.29, 3.21, 25.34], [2.51, 4.78, 25.34], [-0.69, 1.04, 24.33], [-2.08, 3.01, 24.33], [1.12, 6.76, 23.33], [-1.1, 5.18, 23.33], [1.4, 3.99, 23.23], [-0.56, 2.62, 22.25], [3.38, 5.39, 22.25], [2.08, 3.03, 20.92], [0.72, 4.97, 20.95], [-2.3, 1.41, 20.95], [-1.86, 4.62, 20.95], [3.38, 5.38, 19.64], [-0.57, 2.59, 19.51], [1.4, 4.07, 18.5], [-1.07, 5.18, 18.71], [1.09, 6.75, 18.71], [-4.86, 6.96, 31.15], [-3.47, 4.98, 31.15], [-4.46, 2.8, 30.11], [-2.47, 7.16, 30.11], [-6.95, 3.99, 30.13], [-4.71, 8.54, 29.13], [-5.01, 5.37, 29.13], [-6.26, 3.01, 27.73], [-0.69, 6.95, 27.73], [-3.68, 3.36, 27.74], [-3.26, 6.61, 27.74], [-4.99, 5.39, 26.38], [-4.74, 8.52, 26.37], [-6.96, 4.0, 25.46], [-2.49, 7.15, 25.34], [-4.46, 2.81, 25.34], [-3.47, 4.98, 24.33], [-4.87, 6.95, 24.33], [-5.84, 4.79, 23.32], [-3.89, 9.11, 23.33], [-1.39, 7.95, 23.23], [-3.36, 6.55, 22.25], [-3.6, 3.41, 22.25], [-0.7, 6.96, 20.95], [-6.25, 3.0, 20.92], [-5.1, 5.31, 20.94], [-4.67, 8.61, 20.92], [-3.6, 3.44, 19.51], [-3.36, 6.56, 19.64], [-1.38, 7.86, 18.5], [-3.84, 9.15, 18.62], [-5.96, 4.72, 18.68], [-7.64, 10.9, 31.15], [-6.26, 8.92, 31.15], [-7.24, 6.74, 30.11], [-9.44, 5.19, 30.11], [-9.74, 7.93, 30.13], [-11.68, 6.57, 29.13], [-7.8, 9.31, 29.13], [-9.05, 6.95, 27.73], [-7.65, 4.98, 27.73], [-6.46, 7.3, 27.74], [-6.05, 10.55, 27.74], [-7.77, 9.33, 26.38], [-11.71, 6.55, 26.37], [-9.74, 7.94, 25.46], [-9.46, 5.18, 25.34], [-7.24, 6.75, 25.34], [-6.26, 8.92, 24.33], [-7.65, 10.89, 24.33], [-8.63, 8.74, 23.33], [-10.86, 7.14, 23.32], [-8.35, 5.97, 23.24], [-6.14, 10.5, 22.25], [-6.38, 7.35, 22.24], [-7.67, 4.98, 20.98], [-9.03, 6.95, 20.98], [-7.84, 9.24, 20.92], [-11.6, 6.63, 20.94], [-6.32, 7.33, 19.48], [-6.2, 10.51, 19.47], [-8.35, 5.97, 18.7], [-10.74, 7.22, 18.68], [-8.68, 8.7, 18.62]], "largest_force_eV_per_A": 0.039}, "run_times": ["structure search with the learned potential PET-MAD and D3 (128 atoms): 233 s on 16 vCPUs (AMD EPYC).", "r²SCAN+rVV10 relaxation of a slab in our DFT code, 6 runs (96 to 128 atoms): 113 to 394 s each on 16 vCPUs (Intel Xeon).", "r²SCAN+rVV10 single point of a slab in our DFT code, 3 runs (128 atoms): 165 to 259 s each on 60 vCPUs (AMD EPYC, Intel Xeon).", "r²SCAN+rVV10 relaxation of a slab in our DFT code (32 atoms): 68 s on 16 vCPUs (Intel Xeon).", "r²SCAN+rVV10 single point of a slab in our DFT code (32 atoms): 156 s on 16 vCPUs (Intel Xeon).", "r²SCAN+rVV10 single point of a slab in our DFT code, 3 runs (96 atoms): 177 to 305 s each on 16 vCPUs (Intel Xeon)."]}